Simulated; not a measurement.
{"formula": "Ni3Sb4O6F6", "space_group": "I-43m", "property": "band gap and magnetic moments under pressure", "method": {"name": "r²SCAN+U (U = 2.4 eV on Ni), from cells of slightly less and more volume with the shape and atoms relaxed, at 0 K", "program": "dft", "known_error": "In our tests of r²SCAN on nine mostly stiff crystals without moments, the gap's dE/d ln V was on average 1.0 eV from the measured one and its dE/dP 7 meV per GPa, though a soft crystal's error per GPa can be many times that, and those tests say nothing of a magnet's slopes."}, "notes": ["The slopes leave out spin–orbit coupling, which can change them.", "The remaining notes are on the crystal's structure and ground state.", "In our tests on oxides of divalent Mn or Ni, the gap in r²SCAN with a U was mostly too narrow, by up to 1.8 eV.", "r²SCAN+U can choose the wrong magnetic order, or give one to a crystal that really has none."], "caution": "Some of these results are doubtful; see the notes after them.", "values": {"gap_slope_with_pressure_meV_per_GPa": null, "gap_slope_with_log_volume_eV": null, "least_direct_gap_slope_with_log_volume_eV": 4.74, "log_moment_slope_with_log_volume": 0.03, "hydrostatic_bulk_modulus_GPa": 84.0}, "structure": {"cell": {"a": 8.104}, "sites": [["Ni", "6b", 0, 0.5, 0.5], ["Sb", "8c", 0.1622, 0.1622, 0.1622], ["O", "12e", 0.251, 0, 0], ["F", "12d", 0.25, 0.5, 0]], "relaxed_in": "r²SCAN+U (U = 2.4 eV on Ni)", "starting_structure": "a measured one from the Crystallography Open Database"}, "ground_state": {"method": "r²SCAN+U", "program": "dft", "energy_above_hull_meV_per_atom": 0, "band_gap_eV": 3.54, "band_gap_with_spin_orbit_eV": 3.5, "magnetic_order": "antiferromagnetic"}, "notes_on_the_results": {"notes": ["With 2% less and more volume (steps of 0.02 in ln V), and the shape and atoms relaxed, in the same magnetic order, the pressure changes by +1.76 and −1.60 GPa, which is a bulk modulus of 84.0 GPa.", "The r²SCAN+U gap changes by −98 meV when squeezed and by +58 meV when stretched. Those make no single slope, as the top of the valence bands moves to another k-point when stretched. The squeezed side alone gives a dE/d ln V of 4.91 eV and the stretched side 2.91, and neither counts as a result.", "The least direct gap changes by −96 meV when squeezed and by +94 meV when stretched, so its dE/d ln V is 4.74 eV and its dE/dP is −56.4 meV per GPa.", "The integral of the spin density's size, which is 0.31 μB per atom, changes by −0.07% when squeezed and by +0.06% when stretched, so d ln m/d ln V is 0.03."]}, "run_times": {"this_property": ["r²SCAN+U relaxation in a fixed cell, 3 runs (38 atoms, 5×5×5 k-mesh, spin-polarised, 4 steps): 39 to 91 s each on 16 vCPUs (AMD EPYC), summing to 3.2 min.", "r²SCAN+U single point with band energies, 3 runs (38 atoms, 5×5×5 k-mesh, spin-polarised): from 20 s (bands at 7 k-points) to 45 s (bands at 17 k-points) on 16 vCPUs (AMD EPYC), summing to 89 s.", "Together these used 75 vCPU-minutes."]}}